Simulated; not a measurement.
{"formula": "La2MgTe4", "space_group": "I-42d", "property": "relaxed structure and formation energy", "method": {"name": "r²SCAN+rVV10", "program": "dft"}, "notes": ["The values with spin–orbit coupling rest on a further run, with no atom moved. All the others leave it out.", "The hull is built from a list of measured and predicted phases of these elements, in the same method. Most of those were relaxed by a learned potential and then loosely by DFT, which in a few left the potential's cell as it was.", "The formation energy is relative to double hcp La, hcp Mg and trigonal Te.", "Our list of phases has no other structure of this formula, so none was compared.", "The gap in r²SCAN+rVV10 is typically 20 to 30% too narrow, by our tests.", "With spin–orbit coupling a gap in r²SCAN+rVV10 is usually too narrow, so it needn't be nearer the real one than the gap without."], "structure": {"cell": {"a": 9.357, "c": 10.041}, "sites": [["Mg", "4a", 0, 0, 0], ["La", "8d", 0.379, 0.25, 0.125], ["Te", "16e", 0.0692, 0.1986, 0.3058]], "relaxed_in": "r²SCAN+rVV10", "before_relaxation": {"source": "a guess, made by putting other elements into a known structure and scaling its cell", "space_group": "I-42d", "cell": {"a": 9.545, "c": 9.677}, "sites": [["Mg", "4a", 0, 0, 0], ["La", "8d", 0.3735, 0.25, 0.125], ["Te", "16e", 0.073, 0.1801, 0.3037]]}}, "values": {"formation_energy_eV_per_atom": -1.553, "energy_above_hull_meV_per_atom": 87, "cohesive_energy_eV_per_atom": 4.45, "band_gap_eV": 1.34, "gap_is_direct": true, "least_direct_gap_eV": 1.34, "density_g_per_cm3": 6.14, "volume_Å3_per_atom": 31.4, "magnetic_order": "none", "formation_energy_with_spin_orbit_eV_per_atom": -1.546, "band_gap_with_spin_orbit_eV": 1.08, "least_direct_gap_with_spin_orbit_eV": 1.08, "dimensions_of_bonding": 3, "is_polar": false, "nearest_neighbours_Å": {"Mg–Te": 2.95, "La–Te": 3.15}, "neighbours": {"Mg": "8 Te (4 at 2.95 and 4 at 3.65 Å)", "La": "8 Te at 3.15 to 3.51 Å", "Te": "2 Mg at 2.95 and 3.65 Å and 4 La at 3.15 to 3.51 Å"}, "lowest_mixture_of_other_formulas": [{"formula": "La2Te3", "space_group": "Pnma", "share_of_atoms": 0.714, "formation_energy_eV_per_atom": -1.885, "structure_is_by_analogy": true}, {"formula": "MgTe", "space_group": "P6_3mc", "share_of_atoms": 0.286, "formation_energy_eV_per_atom": -1.029, "structure_is_from": "the Materials Project"}], "energy_above_that_mixture_meV_per_atom": 87}, "notes_on_the_results": {"notes": ["DFT reaches this structure both by itself and after a learned potential has taken the relaxation's first steps. No distortion of lower symmetry was looked for, except any that an order of spins or orbitals brings, so the crystal may be unstable against one.", "Through its 8 Te, Mg shares faces with 8 La, edges with 4 Mg, and corners with 8 La. Through its 8 Te, La shares faces with 4 Mg and 4 La, edges with 4 La, and corners with 4 Mg and 4 La.", "The relaxed crystal is itself among the listed phases, one built by analogy.", "No moments survive from a start with parallel spins.", "The band gap is direct, at Γ."], "on_the_method": {"known_error": "On compounds with a large volume per atom in our tests, it missed measured formation enthalpies by 0.06 eV per atom and volumes by 1.7% on average. Its competing phases and elements may have used any of our builds. Put on one zero, their energies agreed within 0.13 meV per atom in nine of ten, but about one magnetic run in fifty ended in another state."}}, "run_times": {"relaxation_and_ground_state": ["The learned potential PET-MAD, first guess at the structure, which DFT may not use (14 atoms): 9 s on 4 vCPUs (Intel Xeon).", "r²SCAN+rVV10 single point, 4 runs (14 atoms): from 10 s (16 k-points) to 26 s (3×3×3 k-mesh, spin-polarised) on 4 vCPUs (AMD EPYC), summing to 86 s.", "r²SCAN+rVV10 relaxation, 2 runs (14 atoms, 5 steps): 18 s (16 k-points) and 25 s (3×3×3 k-mesh) on 4 vCPUs (AMD EPYC).", "r²SCAN+rVV10 single point with band energies (14 atoms, 3×3×3 k-mesh, bands at 37 k-points): 14 s on 16 vCPUs (AMD EPYC).", "r²SCAN+rVV10 single point with band energies (14 atoms, 3×3×3 k-mesh, bands at 10 k-points): 19 s on 4 vCPUs (AMD EPYC).", "r²SCAN+rVV10+SOC single point with band energies, 2 runs (14 atoms, 16 k-points): 24 s (bands at 8 k-points) and 24 s (with a search for the band edges over many further k-points) on 16 vCPUs (AMD EPYC).", "Together these used 27 vCPU-minutes."]}}